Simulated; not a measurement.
{"formula": "BaZnTe2O7", "space_group": "Ama2", "property": "pair of antisites", "of": {"defect": "Te and Zn on each other's sites", "charge": 0}, "method": {"name": "r²SCAN supercell, relaxed in a fixed cell", "program": "dft", "known_error": "It wasn't checked against measurement; in our tests larger cells changed it by up to 0.52 eV, and may change it by more where the two atoms aren't neighbours or leave their sites."}, "notes": ["Two nearby atoms of unlike elements, from among Ba, Te and Zn, were exchanged in a supercell of 88 atoms that repeats every 10.2 Å, and all atoms were relaxed in the fixed cell.", "Only the neutral defect was calculated, though in a crystal with a gap a charged one may cost less.", "An element's sites are numbered in the order in which the structure lists them.", "The values leave out spin–orbit coupling.", "The remaining notes are on the crystal's structure and ground state.", "The gap of an oxide of Zn, Cd, In or tetravalent Sn in r²SCAN is often half the real one."], "structure": {"cell": {"a": 5.56, "b": 15.405, "c": 7.323}, "sites": [["Ba", "4b", 0.25, 0.2105, 0], ["Zn", "4b", 0.25, 0.1152, 0.4838], ["Te", "4b", 0.25, 0.4223, 0.7385], ["Te", "4b", 0.25, 0.4266, 0.2547], ["O", "4a", 0, 0, 0.1287], ["O", "4b", 0.25, 0.3654, 0.4985], ["O", "4b", 0.25, 0.4841, 0.9669], ["O", "8c", 0.006, 0.1443, 0.6894], ["O", "8c", 0.0061, 0.3442, 0.8092]], "relaxed_in": "r²SCAN", "starting_structure": "a measured one from the Crystallography Open Database"}, "values": {"energy_to_exchange_two_nearby_atoms_eV": 3.02}, "ground_state": {"method": "r²SCAN", "program": "dft", "energy_above_hull_meV_per_atom": 0, "magnetic_order": "none"}, "notes_on_the_results": {"notes": ["The cheapest pair is Te2–Zn (3.48 Å), whose exchange takes 3.02 eV.", "The mean distance to the atoms that were nearest to each site goes from 1.91 to 1.89 Å with Zn on Te2's site (3 O, which end at 1.81 to 2.00 Å) and from 2.04 to 2.04 Å with Te on Zn's site (5 O, which end at 1.92 to 2.14 Å). The distances that shorten by 0.4 Å or more, to under 3.6 Å, are 1 O–Te from 3.65 to 2.88 Å, 1 O–O from 3.25 to 2.64 Å and 2 O–O from 3.92 to 3.49 Å. One O atom moves by 0.7 Å.", "The crystal's gap in r²SCAN is 2.44 eV, and the swap leaves 2.0 electrons in it, about 0.4 eV above the valence band. Further filled levels lie up to about 0.2 eV above the valence band.", "A learned potential (PET-OMat) gave DFT its first guesses, and found no other low minimum by pushing the atoms around this pair, leaving aside any in which it goes back. Also relaxed: Ba–Te2 (3.82 Å), 0.05 eV higher; Te2–Zn (3.52 Å) from a pushed guess, 0.67 eV higher; Te2–Zn (3.52 Å) from its first guess, 0.84 eV higher. Further pairs were relaxed only with that potential, which puts Ba–Zn (3.87 Å), Te1–Zn (3.36 Å), Ba–Te2 (3.93 Å) and 5 more higher, though it can misrank them."]}, "run_times": {"this_property": ["The learned potential PET-OMat, relaxations of a supercell with an antisite pair (88 atoms, 11 defect positions): 4.3 min on 16 vCPUs (AMD EPYC).", "r²SCAN relaxation in a fixed cell, 5 runs (88 atoms, 9 k-points): from 43 s (7 steps) to 76 s (9 steps) on 16 vCPUs (AMD EPYC), summing to 5.0 min.", "r²SCAN single point, 10 runs (88 atoms): from 43 s to 66 s (both of those: 9 k-points, spin-polarised) on 16 vCPUs (AMD EPYC), summing to 8.9 min.", "r²SCAN single point, 2 runs (22 atoms): 21 s (36 k-points) and 34 s (72 k-points) on 4 vCPUs (AMD EPYC).", "Together these used 4.9 vCPU-hours.", "Its runs, timed or not, include those on the perfect crystal."]}}